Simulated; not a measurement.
{"fragment": "Hf(NH)Br2", "formula": "HfHNBr2", "face": "HfN(100)", "about": "Part of a network of reactions for the thermal atomic layer deposition of HfN on itself. The slab was cut from the crystal at rev-vdW-DF2's lattice (a = 4.529 Å), and is 6.9 Å thick, with its lowest 50% of atoms held and Hf and N outermost. In rev-vdW-DF2 it had the lowest surface energy of 6 endings with the film's own formula, of 6 low-index faces that aren't polar, each in its smallest cell. In rev-vdW-DF2's tests of this slab with Cl, CO and an adatom, a finer k-mesh than the energies' moved an energy of adsorption by up to 0.02 eV (1.1%), a wider cell (where the site was the same) by 0.01 eV (0.6%), and more held layers by 0.07 eV (3.0%), where the percentages are of those energies' mean size. Its low work function can bring the program's warning of density in the vacuum, but 7.5 Å more vacuum moved the energies of NH₃, NH₂ and Br by at most 0.001 eV (0.1% of their binding). Vibrations are taken on a rigid slab, so by the reduced mass the stretch of a bond to one of its N, other than H's, can be a quarter or more too low.", "method": "Plane-wave PAW DFT. rev-vdW-DF2 made the structures and vibrations, from starts that learned potentials proposed, and r²SCAN+rVV10, optB88-vdW and RPBE are single points on those structures. optB88-vdW is close kin to rev-vdW-DF2, so their agreement shows little, and RPBE has no dispersion, so it binds large fragments too weakly. A star marks what is adsorbed. Each fragment is alone in its cell on a clean face, where a film that grows is crowded and rough. Energies are electronic, with no zero-point energy unless they say so. The slab is Hf40N40, with its lowest 40 atoms held, in a cell of 1.03 nm² by 25 Å, with a dipole correction. Its k-mesh is 2×2 shifted for structures and 3×3 for energies, which are extrapolated from a Gaussian smearing of 0.2 eV. Each energy had a search for lower electronic states. rev-vdW-DF2's also tested for a magnet, and the other methods have spin only where it found one. Free molecules and solids were relaxed in rev-vdW-DF2 too, in cells and meshes of their own, and each method has one cutoff for them and the slab. Atoms count as bonded within 1.22 times the sum of their covalent radii plus 0.1 Å, and hollows of different stacking aren't told apart. Wavenumbers are with the slab held still, so by the reduced mass the stretch of a bond to one of its atoms is too low, by up to about half where that atom is much the lighter.", "search": "The learned potential PET-MAD relaxed 112 starts, which were made by docking it at random sites. It then tried 64 changes to the lowest. Another learned potential relaxed 144 more starts. DFT relaxed 5 of the proposed structures.", "known_errors": ["Against 9 binding energies of H, O and small molecules on Ru, Rh and Ir, derived from measurements, the mean absolute error was 0.33 eV (29% of the mean size) in rev-vdW-DF2, 0.49 (43%) in r²SCAN+rVV10, 0.33 (29%) in optB88-vdW and 0.29 (25%) in RPBE. In rev-vdW-DF2, all of them were too strong. RPBE's error is mostly that of NH₃ and two alkanes, which it binds too weakly or not at all. In rev-vdW-DF2, 7 differences between them of over 0.2 eV (0.61 on average) were 25% off, and 100% had the right sign. So rev-vdW-DF2 missed our pass mark (0.2 eV and 25%, with differences under 50% off and 85% right in sign). Trends between faces are barely tested. No measured case had a halogen, a precursor or a large ligand, or was on Mo or a compound.", "In all 26 whole reactions that were checked against tabulated enthalpies (of metal halides, carbonyls and RuO₄), all four methods put the way from the gaseous precursor to the film too far uphill, by a mean 1.6 to 1.9 eV a molecule (47% to 57% of the mean size). Their spread doesn't show this error, and how it's shared among the steps is unknown.", "A random 75 early fragments were searched again, about three times as hard and from another seed. In rev-vdW-DF2 that found a state over 0.1 eV lower (3% of a mean formation energy) in 6 of them, by at most 0.8 eV. The larger ones among them had had about 50 to 65 starts on PET-MAD, where later ones have 112."], "formation_energy_eV": {"reaction": "Hf(solid) + 2 HBr(g) + NH3(g) → Hf(NH)Br2* + 2 H2(g)", "rev-vdW-DF2": -5.95, "r²SCAN+rVV10": -6.56, "optB88-vdW": -6.33, "RPBE": -4.65, "range": "1.91 eV, 33% of their mean size (0.61 eV without RPBE)", "signs": "agree"}, "in_rev-vdW-DF2": {"bonded": "Hf to 4 Hf and 1 N; Br to 1 Hf (×2); N to 1 Hf", "bonds_to_the_slab_Å": {"Hf1–N(s)": [2.12], "Hf1–Hf(s)": [3.09, 3.24, 3.24, 3.29], "Br2–Hf(s)": [2.88], "Br3–Hf(s)": [2.89], "N4–Hf(s)": [2.09]}, "own_bonds_Å": {"Hf1–Br2": 2.62, "Hf1–Br3": 2.62, "Hf1–N4": 1.98, "N4–H5": 1.02}, "bader_charge_e": -0.65, "bader_charges_e": {"Hf1": 1.78, "Br2": -0.68, "Br3": -0.68, "N4": -1.42, "H5": 0.36}, "work_function_eV": {"clean": 2.87, "with_it": 3.19}, "d_band_centre_of_the_bonded_atoms_when_clean_eV": 1.44, "largest_move_of_a_slab_atom_Å": 0.22, "wavenumbers_cm-1": "45 50 56 78 88 95 146 191 197 211 317 475 578 618 3421", "poses_and_their_eV_above_it_on_the_structures_mesh": [["Hf to 4 Hf and 1 N; Br to 1 Hf (×2); N to 1 Hf", 0.0], ["Hf to 4 Hf and 1 N; Br to 1 Hf (×2); N to 1 Hf", 0.04]], "structure_Å": "Hf1 0.00 0.00 2.18; Br2 -1.46 -2.08 2.81; Br3 0.77 2.42 2.82; N4 1.77 -0.88 2.15; H5 2.33 -1.14 2.97; Hf(s) 0.96 2.13 -0.05; Hf(s) 2.02 -1.01 0.07; Hf(s) -2.14 1.07 -0.08; Hf(s) -1.13 -2.05 -0.05; N(s) -0.04 0.02 0.06"}, "run_times": ["a search for a fragment's poses with the learned potential PET-MAD (85 atoms): 314 s on 16 vCPUs (Intel Xeon).", "relaxations with a learned potential, and not DFT (85 atoms): 21 s on one shared H100.", "rev-vdW-DF2 relaxation of a slab, 6 runs (80 to 85 atoms): 41 to 1,165 s each on 16 vCPUs (AMD EPYC, Intel Xeon).", "rev-vdW-DF2 single point on a slab, with a search for lower electronic states, 3 runs (80 to 85 atoms): 50 to 963 s each on 16 vCPUs (AMD EPYC, Intel Xeon).", "r²SCAN+rVV10 single point on a slab, with a search for lower electronic states, 2 runs (80 to 85 atoms): 185 to 545 s each on 16 vCPUs (AMD EPYC, Intel Xeon).", "optB88-vdW single point on a slab, with a search for lower electronic states, 2 runs (80 to 85 atoms): 68 to 287 s each on 16 vCPUs (AMD EPYC, Intel Xeon).", "RPBE single point on a slab, with a search for lower electronic states, 2 runs (80 to 85 atoms): 60 to 111 s each on 16 vCPUs (AMD EPYC, Intel Xeon).", "rev-vdW-DF2 force constants of an adsorbate by finite differences in the DFT code (85 atoms): 1,565 s on 16 vCPUs (Intel Xeon)."]}